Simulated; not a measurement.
{"formula": "In3Ga2Sn2", "space_group": "C2/m", "property": "Bader charges", "method": {"name": "r²SCAN, with Bader's analysis of the density", "program": "our DFT code", "known_error": "In our tests on over 100 crystals, our DFT code's and VASP's mean charges of an element differed by 0.01 e in the median, and by about 0.3 e at most, in perchlorates, where our DFT code's match a calculation with all the electrons."}, "notes": ["Sites are numbered by element in the order of the structure's list, and are given only where an element's atoms differ by 0.05 e or more.", "A Bader charge is not an oxidation state: in a salt it's usually smaller, and in an alloy it also counts how the atoms share the space.", "Our own script averages the atoms' charges, and gives any maximum of the density on a bond between two like atoms of a non-metal or metalloid to those atoms.", "Electrons between the atoms, as in an electride, count as an atom's unless the density has a maximum there.", "The values leave out spin–orbit coupling.", "The remaining notes are on the crystal's structure and ground state.", "r²SCAN puts grey tin, the reference for Sn, about 0.1 eV per atom too far below white tin, the metal (against the real difference in Mehl et al., arXiv:2010.07168). So a metal's formation energy can be about 0.1 eV too high for each Sn atom, as our fit to measured intermetallics also finds, with a wide scatter. That changes its energy above the hull only where elemental Sn is a competing phase."], "caution": "The crystal's structure or ground state is in some doubt; see the notes after the results.", "structure": {"cell": {"a": 11.954, "b": 4.2, "c": 7.252, "beta": 73.44}, "sites": [["In", "2a", 0, 0, 0], ["In", "4i", 0.3678, 0, 0.8083], ["Ga", "4i", 0.0864, 0, 0.567], ["Sn", "4i", 0.3106, 0, 0.2723]], "relaxed_in": "r²SCAN", "starting_structure": "a calculated one from the Alexandria database"}, "values": {"mean_charges_e": {"In": 0.14, "Ga": -0.11, "Sn": -0.1}, "charges_of_unlike_sites_e": {"In1": 0.05, "In2": 0.19}, "mean_basin_volumes_Å3": {"In": 25.9, "Ga": 20.9, "Sn": 27.4}}, "ground_state": {"method": "r²SCAN", "program": "our DFT code", "energy_above_hull_meV_per_atom": 85, "magnetic_order": "none"}, "notes_on_the_results": {"notes": ["The remaining notes are on the crystal's structure and ground state.", "The crystal's relaxation moved far from the starting structure."]}, "run_times": {"this_property": ["Our DFT code, r²SCAN single point with Bader charges (7 atoms, 525 k-points): 11 s on 16 vCPUs (AMD EPYC)."]}}